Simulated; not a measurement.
{"formula": "Ag3IrCl6F2", "space_group": "C2/m", "property": "plasma frequency and Fermi velocity", "method": {"name": "r²SCAN", "program": "The DFT code and BoltzTraP2 26.3.1", "known_error": "In our tests on 28 metals, its plasma frequencies missed the measured ones by 13% in the median and were mostly too high, most of all in the magnets Fe and FeSn, at 1.7 and 2.6 times the measured."}, "notes": ["BoltzTraP2 interpolated the bands from 1692 irreducible k-points. The sums over the Fermi surface are at 300 K, without spin–orbit coupling. The plasma frequency is Drude's, unscreened. All electrons are taken to have one mean free path λ, which isn't calculated. Correlations that make electrons heavier are left out.", "These are the figures of the magnetic order that is given, and can change much with that order.", "The remaining notes are on the crystal's structure and ground state.", "Without a U, r²SCAN can turn an insulating oxide or halide with moments into a metal.", "The magnetic orders were compared without spin–orbit coupling, which is strong on Ir, and can change which is lowest.", "r²SCAN can give a metal moments that are too large, or that the real one lacks, and can choose the wrong order."], "structure": {"cell": {"a": 13.537, "b": 6.846, "c": 5.809, "beta": 110.06}, "sites": [["Ag", "2a", 0, 0, 0], ["Ag", "4f", 0.25, 0.25, 0.5], ["Ir", "2d", 0, 0.5, 0.5], ["Cl", "4i", 0.3941, 0, 0.7389], ["Cl", "8j", 0.1038, 0.2569, 0.7493], ["F", "4i", 0.1571, 0, 0.2878]], "relaxed_in": "r²SCAN", "starting_structure": "a calculated one from the Alexandria database"}, "values": {"plasma_frequency_eV": 1.09, "rms_fermi_velocity_1e5_m_per_s": 1.34, "resistivity_times_mean_free_path_1e-16_ohm_m2": 60.5, "lowest_plasma_frequency_eV": 0.73, "highest_plasma_frequency_eV": 1.26, "resistivity_times_mean_free_path_along_best_axis_1e-16_ohm_m2": 41.4, "resistivity_times_mean_free_path_along_worst_axis_1e-16_ohm_m2": 124, "spin_polarisation_of_current_percent": -86}, "ground_state": {"method": "r²SCAN", "program": "dft", "energy_above_hull_meV_per_atom": 57, "magnetic_order": "ferromagnetic"}, "notes_on_the_results": {"notes": ["The plasma frequency is 1.26 eV along b, 1.21 at 4° from the normal to the bc plane and 0.73 at 4° from c, with a root mean square of 1.09.", "The resistivity times λ is 41.4 × 10⁻¹⁶ Ω m² along b, 57.4 at 7° from the normal to the bc plane and 124 at 7° from c, with a harmonic mean of 60.5.", "The mean plasma frequency is 0.29 eV for the majority spin and 1.05 eV for the minority spin, which add in squares. In these sums the two spins have 0.05 and 0.49 states per eV and atom, with root-mean-square velocities of 1.19 and 1.36 × 10⁵ m/s. With one relaxation time, the current's spin polarisation is 86%, in favour of the minority spin.", "The remaining notes are on the crystal's structure and ground state.", "Spin–orbit coupling takes the ground state's largest spin moment from 0.40 to 0.27 μB."]}, "run_times": {"this_property": ["r²SCAN single point with band energies, 11 runs (12 atoms, 480 k-points, spin-polarised): from 20 s (bands at 352 k-points) to 99 s (bands at 320 k-points) on 16 vCPUs, summing to 11 min.", "BoltzTraP2, band interpolation and Boltzmann transport, 4 runs (12 atoms): from 4 s (8 bands, 95 irreducible k-points) to 13 s (9 bands, 1,692 irreducible k-points) on 4 vCPUs (Intel Xeon), summing to 26 s.", "Together these used 2.9 vCPU-hours."]}}